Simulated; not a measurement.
{"formula": "Ca8Pd5Pt", "space_group": "I-4", "property": "electric field gradients and quadrupole couplings", "method": {"name": "r²SCAN", "program": "our DFT code", "known_error": "These runs use's own PAW data, which differ from the ground state's."}, "notes": ["The gradients are for atoms at rest. Vzz is the tensor's principal value of largest size. A coupling is the size of eQVzz/h, for the isotope's tabulated quadrupole moment Q (Stone, IAEA, INDC(NDS)-0833, 2021). A site's number counts its element's sites in the structure's order.", "Spin–orbit coupling is left out, which can move the gradients at and beside Pt. In our tests it moved some heavy elements' by next to nothing, and Bi's in Bi₂Se₃ by over half.", "We haven't compared a gradient at Pt with measurement, so the known error doesn't cover it."], "caution": "Some of these results are doubtful; see the notes after them.", "values": {"sites": {"Ca1": {"Vzz_1e21_V_per_m2": -1.2, "asymmetry": 0.28, "isotope": "43Ca", "quadrupole_coupling_size_MHz": 1.18, "highest_NQR_line_MHz": 0.251}, "Ca2": {"Vzz_1e21_V_per_m2": -1.15, "asymmetry": 0.14, "isotope": "43Ca", "quadrupole_coupling_size_MHz": 1.14, "highest_NQR_line_MHz": 0.243}, "Pd1": {"Vzz_1e21_V_per_m2": -4.4, "asymmetry": 0.0, "isotope": "105Pd", "quadrupole_coupling_size_MHz": 70.2, "highest_NQR_line_MHz": 21.1}, "Pd2": {"Vzz_1e21_V_per_m2": -3.35, "asymmetry": 0.05, "isotope": "105Pd", "quadrupole_coupling_size_MHz": 53.5, "highest_NQR_line_MHz": 16.0}, "Pt": {"Vzz_1e21_V_per_m2": -6.17, "asymmetry": 0.0, "Vzz_axis": "along c"}}}, "structure": {"cell": {"a": 8.818, "c": 8.789}, "sites": [["Ca", "8g", 0.0647, 0.3185, 0.9485], ["Ca", "8g", 0.0684, 0.1843, 0.3106], ["Pd", "2a", 0, 0, 0], ["Pd", "8g", 0.1217, 0.2505, 0.6308], ["Pt", "2c", 0, 0.5, 0.25]], "relaxed_in": "r²SCAN", "starting_structure": "a calculated one from the Alexandria database"}, "ground_state": {"method": "r²SCAN", "program": "our DFT code", "energy_above_hull_meV_per_atom": 59, "magnetic_order": "none"}, "notes_on_the_results": {"notes": ["By Löwdin's projections in our DFT code, Pt's d orbitals hold 9.26 electrons, and dxy + dx²−y² − (dxz + dyz)/2 − dz² is −0.02, with z along the axis of Vzz. These counts move charge from anions to cations, so they compare only between sites with like neighbours, and to about 0.03 electron. A positive imbalance makes Vzz more positive, but uneven p orbitals, which aren't counted, often outweigh it.", "The gradient at Pd1, Pd2 and Pt is what is left of large parts that cancel. In our repeats of gradients over 0.3 × 10²¹ V/m² that passed our other checks, our DFT code's and VASP's sizes differed by over a quarter at 3 of 36 sites of Pd.", "At Ca1, Ca2, Pd1 and Pd2, a coarser mesh of k-points may change the gradient by up to a quarter, or by 0.04 × 10²¹ V/m² where it is small."]}, "run_times": {"this_property": ["Our DFT code, r²SCAN single point with electric field gradients (14 atoms, 500 k-points): 3.5 min on 4 vCPUs (Intel Xeon).", "Our DFT code, r²SCAN single point with electric field gradients on a coarser k-mesh as a check (14 atoms, 256 k-points): 42 s on 4 vCPUs (Intel Xeon).", "Our DFT code, r²SCAN single point (14 atoms, 256 k-points): 13 s on 16 vCPUs (AMD EPYC).", "Together these used 20 vCPU-minutes."]}}